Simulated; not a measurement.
{"material": "amorphous SiO₂/largely crystalline HfO₂ with an oxide layer of 50% Eu and 50% Zr", "family": "dipole layers between amorphous silica and largely crystalline hafnia", "design": {"dopant": "Zr", "codopant": "Eu", "share": 50}, "added_cations_1e14_per_cm2": {"Eu": 3.63, "Zr": 3.63}, "method": "Learned potentials made this structure. NEP89 quenched the two films, and PET-MAD relaxed them, and then, with every mass set to 25 u, melted the middle of the stack at 5000 K, held it at 3200 K for 4.5 ps, cooled it to 1400 K in 9 ps and then to 100 K, and relaxed it. r²SCAN in VASP at 420 eV (PAW, Γ point, dipole correction) then relaxed it for up to 12 steps, towards 0.12 eV/Å. Atoms tagged 0 stayed where the potentials put them, and those tagged 2 moved as one body. A threshold shift is the vacuum step of a blank, which is the same stack with a layer of HfO₂, less this stack's. The learned potential is poor for open 4f shells, so it melted Y in place of Eu, and only the DFT relaxation tells the two apart. There Eu is trivalent, with its 4f electrons held in the core, so their levels are left out of the gap. Our DFT code has no PAW file of Eu, Gd or Yb with 4f in the core, so VASP calculated these cells. The undoped ones are our DFT code's.", "check_against_measurements": "This method missed its check: for six elements, differences between mean shifts were 0.32 V off, where 0.25 was allowed and predicting no change gives 0.44. That supports a large change's direction, and not its size. The other quantities are unchecked. No measured shift was compared for Eu. No measured shift was compared for Zr.", "limits": "There is no silicon channel, gate metal or fixed charge, and the layer was put at the interface by hand. The potentials have no explicit long-range electrostatics. PET-MAD's energies favour large dipoles more than r²SCAN's do, so it probably exaggerates differences between layers. The slab's free faces can set its gap. The melt's height is fixed by an assumed volume for each oxide, which the added thickness mostly repeats.", "note": "This is one small glass. Its step scatters from glass to glass by 0.6 to 1.2 V, depending on the layer, so only the mean of many is a prediction. A state's shares are of its weight inside VASP's PAW spheres, and another division would give other shares.", "zero_of_the_shifts": "The blank only adds HfO₂ to HfO₂, which should shift nothing, yet its vacuum step lies 0.26 ± 0.05 V from that of the stack with no layer, for an unknown cause. So the zero of these shifts is unsure by about that much, and those from the blank were mostly more negative than the measured ones.", "threshold_shift_of_all_cells_V": {"mean": -0.274, "standard_error": 0.07, "cells": 127, "mean_from_the_stack_with_no_layer": -0.013}, "r2SCAN": {"vacuum_step_hafnia_less_silica_eV": -1.392, "slab_gap_eV": 4.163, "highest_filled_state_shares": {"O": 0.94, "Si": 0.0, "Hf": 0.03, "Zr": 0.01, "Eu": 0.02}, "lowest_empty_state_shares": {"O": 0.14, "Si": 0.0, "Hf": 0.84, "Zr": 0.01, "Eu": 0.0}, "threshold_shift_V": 0.618, "largest_force_left_eV_per_angstrom": 0.151, "dopants": {"Eu": {"effective_coordination_number": 5.53, "oxygen_bond_angstrom": 2.335, "share_of_its_oxygens_on_Si": 0.5, "share_of_its_oxygens_on_Hf": 0.65}, "Zr": {"effective_coordination_number": 4.75, "oxygen_bond_angstrom": 2.055, "share_of_its_oxygens_on_Si": 0.4, "share_of_its_oxygens_on_Hf": 0.55}}, "Si_O_Si_bridges": 41, "oxygens_on_one_Si": 14, "O_O_bonds": 0}, "structure_from_the_learned_potentials": {"cell_angstrom": [10.5, 10.5, 29.0], "elements": "O O O O O O Si O O O O Si O Si O O O O O O Si Si O O O Si O O Si Si O O Si O O O Si Si O O O Si O Si O Si O O O O O Si Si Si O O Si Si O Si O Si O Si O O O Si O O O Si O O O Hf O O O Hf Hf Hf O O O Hf Hf O O O O O O O O O O O Hf O O Hf O Hf O Hf O O Hf Hf O O Hf O O Hf Hf Hf O O O O O Hf Hf Hf O O O O O O Hf O O O Hf Hf O O Hf Hf O O Zr O O O Zr O Eu O O O Eu O O O Eu Eu Zr O O O Zr O", "tags": "1000110101101101010001000110101111010011010010111001100011011011001000101211222212112122121222211111122121122121211221122221211112122112111222121111111111111111111111", "positions_angstrom": [[8.292, 6.565, 12.6], [0.661, 9.747, 8.187], [6.392, 0.08, 5.922], [7.056, 6.276, 7.812], [10.363, 5.071, 13.059], [6.935, 4.099, 9.825], [3.548, 4.322, 8.434], [0.424, 0.771, 13.768], [1.014, 5.761, 5.564], [2.46, 8.034, 8.952], [3.799, 8.617, 13.74], [2.032, 4.522, 5.863], [4.977, 7.863, 9.291], [5.993, 9.019, 9.845], [0.21, 8.219, 6.069], [8.571, 2.058, 9.461], [8.786, 9.761, 6.912], [3.57, 5.575, 9.464], [6.623, 9.384, 8.336], [3.448, 2.837, 9.081], [7.683, 5.137, 8.743], [2.981, 7.552, 12.832], [4.848, 4.446, 7.465], [6.923, 8.059, 5.987], [3.56, 4.6, 5.211], [10.26, 6.203, 9.579], [0.965, 2.908, 12.175], [0.083, 6.417, 7.976], [1.923, 9.555, 9.157], [8.781, 2.547, 7.936], [6.943, 8.109, 10.877], [3.454, 7.463, 11.301], [2.809, 2.481, 16.007], [3.82, 4.008, 19.011], [0.452, 0.403, 5.809], [1.73, 2.591, 14.764], [10.4, 6.648, 6.365], [6.131, 1.59, 6.49], [0.451, 4.934, 10.397], [10.066, 7.29, 14.409], [1.228, 3.154, 5.414], [10.47, 4.125, 11.76], [7.602, 1.926, 7.049], [0.953, 1.858, 6.375], [0.093, 7.527, 10.441], [5.069, 4.354, 5.858], [8.681, 5.961, 9.705], [5.41, 10.256, 10.738], [8.98, 3.522, 11.539], [2.431, 1.623, 6.985], [10.278, 2.245, 7.429], [1.566, 1.841, 13.263], [9.291, 6.05, 13.784], [3.51, 1.493, 8.177], [5.62, 2.829, 5.538], [5.017, 1.381, 7.643], [7.068, 7.615, 12.428], [7.79, 2.907, 10.628], [8.871, 6.285, 5.879], [3.615, 7.185, 9.739], [1.338, 9.803, 10.64], [7.275, 6.494, 6.22], [6.983, 1.895, 11.597], [0.438, 8.734, 11.44], [2.263, 4.556, 7.475], [8.531, 4.134, 7.805], [9.75, 9.394, 12.282], [10.399, 9.663, 6.742], [6.222, 5.468, 5.466], [3.064, 0.186, 8.986], [1.448, 8.239, 12.682], [7.186, 9.444, 6.801], [9.405, 2.512, 18.377], [4.07, 10.389, 23.776], [5.675, 1.903, 17.813], [9.308, 7.593, 19.323], [9.306, 2.743, 21.775], [7.566, 7.949, 23.731], [7.572, 10.392, 23.779], [5.817, 3.99, 23.359], [5.983, 2.552, 19.669], [7.569, 1.332, 22.254], [6.97, 7.772, 15.88], [9.581, 0.255, 17.35], [4.068, 2.696, 23.726], [2.833, 7.658, 16.672], [4.072, 6.577, 22.253], [9.319, 0.213, 21.965], [3.799, 1.208, 16.0], [4.066, 5.14, 23.784], [6.304, 4.466, 16.281], [2.312, 2.736, 21.774], [0.572, 5.136, 23.789], [9.314, 7.99, 21.773], [5.821, 0.214, 21.962], [4.072, 6.571, 20.168], [5.208, 3.012, 13.451], [3.842, 3.732, 15.866], [4.592, 5.013, 17.313], [0.065, 9.285, 19.605], [0.505, 6.608, 20.127], [5.822, 9.242, 23.351], [5.815, 2.74, 21.771], [5.564, 8.833, 14.705], [7.567, 5.141, 23.788], [9.312, 0.527, 19.304], [8.212, 1.959, 14.957], [0.562, 2.694, 23.729], [9.316, 3.991, 23.363], [4.636, 0.094, 17.621], [5.821, 5.461, 21.969], [1.097, 4.052, 19.639], [7.569, 6.58, 22.259], [8.093, 9.347, 18.923], [2.415, 7.997, 18.672], [2.323, 9.238, 23.352], [0.573, 6.574, 22.256], [8.127, 9.351, 16.768], [2.557, 5.757, 17.537], [2.328, 7.986, 21.767], [7.562, 2.698, 23.732], [4.076, 7.947, 23.724], [9.32, 5.464, 21.977], [1.981, 9.508, 19.846], [4.069, 1.328, 22.251], [2.257, 5.751, 19.475], [2.716, 0.298, 18.561], [7.554, 1.317, 20.129], [0.718, 1.206, 20.121], [0.578, 7.945, 23.723], [8.566, 5.322, 15.045], [2.321, 5.458, 21.966], [9.32, 9.243, 23.357], [9.064, 9.856, 15.043], [7.602, 6.937, 20.18], [0.57, 10.385, 23.782], [5.745, 7.612, 19.649], [2.343, 2.42, 19.353], [2.917, 6.075, 13.423], [2.317, 0.21, 21.963], [0.568, 1.326, 22.256], [2.318, 3.99, 23.359], [5.116, 9.361, 19.123], [5.822, 7.989, 21.767], [0.274, 9.095, 14.339], [7.269, 4.017, 19.73], [1.476, 8.728, 15.825], [4.287, 6.432, 15.844], [7.709, 6.027, 16.713], [7.185, 8.976, 13.324], [8.266, 0.439, 13.244], [5.953, 6.374, 18.074], [4.108, 1.649, 20.181], [1.821, 2.52, 17.308], [4.697, 5.145, 14.062], [9.049, 5.502, 18.364], [4.278, 8.986, 16.449], [6.378, 10.326, 16.328], [6.046, 2.184, 15.459], [10.003, 1.969, 16.137], [4.991, 1.291, 12.302], [2.98, 1.302, 12.699], [5.773, 0.397, 13.855], [5.817, 6.934, 13.26], [9.271, 4.014, 19.619], [9.098, 7.647, 17.307]]}, "structure_after_r2SCAN": {"cell_angstrom": [10.5, 10.5, 29.0], "elements": "O O O O O O Si O O O O Si O Si O O O O O O Si Si O O O Si O O Si Si O O Si O O O Si Si O O O Si O Si O Si O O O O O Si Si Si O O Si Si O Si O Si O Si O O O Si O O O Si O O O Hf O O O Hf Hf Hf O O O Hf Hf O O O O O O O O O O O Hf O O Hf O Hf O Hf O O Hf Hf O O Hf O O Hf Hf Hf O O O O O Hf Hf Hf O O O O O O Hf O O O Hf Hf O O Hf Hf O O Zr O O O Zr O Eu O O O Eu O O O Eu Eu Zr O O O Zr O", "tags": "1000110101101101010001000110101111010011010010111001100011011011001000101211222212112122121222211111122121122121211221122221211112122112111222121111111111111111111111", "positions_angstrom": [[8.347, 6.573, 12.541], [0.661, 9.747, 8.187], [6.392, 0.08, 5.922], [7.056, 6.276, 7.812], [10.42, 5.062, 12.942], [6.911, 4.11, 9.807], [3.548, 4.322, 8.434], [0.399, 0.811, 13.64], [1.014, 5.761, 5.564], [2.508, 8.039, 8.88], [3.735, 8.534, 13.766], [2.032, 4.522, 5.863], [5.032, 7.772, 9.275], [6.02, 8.963, 9.804], [0.21, 8.219, 6.069], [8.579, 2.059, 9.455], [8.786, 9.761, 6.912], [3.562, 5.56, 9.483], [6.623, 9.384, 8.336], [3.448, 2.837, 9.081], [7.683, 5.137, 8.743], [2.932, 7.544, 12.767], [4.848, 4.446, 7.465], [6.923, 8.059, 5.987], [3.56, 4.6, 5.211], [10.255, 6.175, 9.552], [0.962, 2.867, 11.998], [0.083, 6.417, 7.976], [1.941, 9.542, 9.124], [8.781, 2.547, 7.936], [7.064, 8.112, 10.762], [3.443, 7.537, 11.246], [2.86, 2.57, 15.787], [3.864, 4.188, 18.746], [0.452, 0.403, 5.809], [1.789, 2.645, 14.537], [10.4, 6.648, 6.365], [6.131, 1.59, 6.49], [0.427, 4.866, 10.29], [10.135, 7.287, 14.332], [1.228, 3.154, 5.414], [10.461, 4.09, 11.663], [7.602, 1.926, 7.049], [0.953, 1.858, 6.375], [0.15, 7.474, 10.413], [5.069, 4.354, 5.858], [8.674, 5.961, 9.707], [5.396, 10.175, 10.687], [8.946, 3.5, 11.53], [2.431, 1.623, 6.985], [10.278, 2.245, 7.429], [1.565, 1.821, 13.093], [9.37, 6.042, 13.699], [3.51, 1.493, 8.177], [5.62, 2.829, 5.538], [5.017, 1.381, 7.643], [7.144, 7.636, 12.317], [7.76, 2.911, 10.591], [8.871, 6.285, 5.879], [3.626, 7.178, 9.704], [1.354, 9.783, 10.601], [7.275, 6.494, 6.22], [6.92, 1.871, 11.473], [0.444, 8.714, 11.375], [2.263, 4.556, 7.475], [8.531, 4.134, 7.805], [9.734, 9.377, 12.163], [10.399, 9.663, 6.742], [6.222, 5.468, 5.466], [3.064, 0.186, 8.986], [1.433, 8.261, 12.631], [7.186, 9.444, 6.801], [9.48, 2.652, 18.096], [4.166, 10.571, 23.462], [5.709, 2.0, 17.581], [9.411, 7.76, 19.083], [9.403, 2.924, 21.46], [7.663, 8.131, 23.416], [7.668, 10.574, 23.464], [5.914, 4.172, 23.044], [6.076, 2.716, 19.382], [7.665, 1.513, 21.939], [7.035, 7.849, 15.709], [9.616, 0.369, 17.112], [4.164, 2.878, 23.411], [2.897, 7.747, 16.329], [4.169, 6.758, 21.938], [9.416, 0.394, 21.65], [3.803, 1.265, 15.807], [4.163, 5.321, 23.47], [6.358, 4.563, 16.058], [2.409, 2.918, 21.459], [0.669, 5.318, 23.474], [9.411, 8.172, 21.459], [5.918, 0.395, 21.647], [4.155, 6.743, 19.878], [5.145, 2.968, 13.204], [3.91, 3.804, 15.639], [4.664, 5.14, 17.04], [0.172, 9.458, 19.336], [0.63, 6.802, 19.841], [5.918, 9.423, 23.036], [5.912, 2.921, 21.456], [5.592, 8.807, 14.568], [7.664, 5.323, 23.474], [9.406, 0.682, 19.045], [8.23, 2.027, 14.678], [0.659, 2.876, 23.415], [9.413, 4.173, 23.049], [4.661, 0.205, 17.421], [5.917, 5.642, 21.654], [1.176, 4.226, 19.36], [7.666, 6.761, 21.944], [8.167, 9.491, 18.73], [2.495, 8.093, 18.333], [2.419, 9.42, 23.037], [0.67, 6.755, 21.942], [8.144, 9.469, 16.6], [2.636, 5.882, 17.222], [2.425, 8.167, 21.452], [7.658, 2.88, 23.417], [4.173, 8.129, 23.41], [9.417, 5.646, 21.662], [2.095, 9.542, 19.549], [4.165, 1.509, 21.937], [2.355, 5.889, 19.16], [2.776, 0.434, 18.371], [7.646, 1.492, 19.841], [0.749, 1.448, 19.848], [0.674, 8.126, 23.409], [8.668, 5.282, 14.944], [2.417, 5.64, 21.652], [9.416, 9.424, 23.042], [9.027, 9.915, 14.869], [7.694, 7.083, 19.894], [0.667, 10.567, 23.468], [5.836, 7.751, 19.37], [2.407, 2.57, 19.11], [2.841, 6.046, 13.291], [2.414, 0.392, 21.648], [0.665, 1.508, 21.941], [2.415, 4.172, 23.044], [5.129, 9.49, 18.933], [5.918, 8.171, 21.452], [0.237, 9.144, 14.255], [7.362, 4.166, 19.41], [1.484, 8.91, 15.707], [4.42, 6.545, 15.576], [7.789, 6.111, 16.558], [7.21, 8.989, 13.209], [8.266, 0.485, 12.996], [6.016, 6.468, 17.839], [4.201, 1.834, 19.894], [1.899, 2.663, 17.094], [4.739, 5.139, 13.774], [9.173, 5.655, 18.133], [4.345, 9.063, 16.3], [6.407, 10.416, 16.171], [6.078, 2.238, 15.251], [10.045, 2.115, 15.853], [4.933, 1.219, 12.151], [2.93, 1.205, 12.52], [5.716, 0.345, 13.702], [5.829, 6.989, 13.049], [9.378, 4.138, 19.358], [9.154, 7.794, 17.097]]}, "run_times": ["melt and quench of 2 cells with the learned potential PET-MAD, 64 runs (166 atoms): 3,130 to 5,239 s each on 4 vCPUs (AMD EPYC, Intel Xeon).", "r²SCAN relaxation in VASP, 128 runs (166 atoms): 823 to 12,157 s each on 16 vCPUs (AMD EPYC, Intel Xeon).", "HSE06 single point in VASP, 4 runs (166 atoms): 1,653 to 2,322 s each on 16 vCPUs (AMD EPYC, Intel Xeon)."]}